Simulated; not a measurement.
{"formula": "Sr8Fe2Ru2O13", "space_group": "C2/m", "property": "electric field gradients and quadrupole couplings", "method": {"name": "r²SCAN+U (U = 2.5 eV on Fe)", "program": "dft", "known_error": "In our tests on 74 crystals, none a known magnet or with a U, 83 quadrupole couplings lay typically 10% from the measured ones, but small ones can be far off, and in four salts with nearly degenerate d orbitals Fe's Mössbauer splittings were mostly 1.6 to 3 times too large."}, "notes": ["The gradients are for atoms at rest. Vzz is the tensor's principal value of largest size. A coupling is the size of eQVzz/h, for the isotope's tabulated quadrupole moment Q (Stone, IAEA, INDC(NDS)-0833, 2021). A site's number counts its element's sites in the structure's order.", "The gradients are those of the magnetic state, whose order, uneven filling of the orbitals or slight distortion can give a site a gradient or an asymmetry that the structure's symmetry forbids. Where it makes a site's atoms differ, the largest is given. An NQR line leaves out the hyperfine field of that order, which would split it.", "The remaining notes are on the crystal's structure and ground state.", "r²SCAN+U can choose the wrong magnetic order, or give one to a crystal that really has none."], "caution": "Some of these results are doubtful; see the notes after them.", "structure": {"cell": {"a": 11.691, "b": 12.908, "c": 5.385, "beta": 114.85}, "sites": [["Sr", "8j", 0.1229, 0.347, 0.8687], ["Sr", "8j", 0.1262, 0.1456, 0.3725], ["Fe", "4i", 0.1243, 0, 0.8734], ["Ru", "4i", 0.3766, 0, 0.6308], ["O", "2a", 0, 0, 0], ["O", "2b", 0, 0.5, 0], ["O", "2c", 0, 0, 0.5], ["O", "4i", 0.2669, 0, 0.2491], ["O", "8j", 0.1235, 0.337, 0.3702], ["O", "8j", 0.1369, 0.1556, 0.8636]], "relaxed_in": "r²SCAN+U (U = 2.5 eV on Fe)", "starting_structure": "a calculated one from the Alexandria database"}, "values": {"sites": {"Sr1": {"Vzz_1e21_V_per_m2": 2.65, "asymmetry": 0.69, "isotope": "87Sr", "quadrupole_coupling_size_MHz": 19.6, "highest_NQR_line_MHz": 3.13}, "Sr2": {"Vzz_1e21_V_per_m2": -3.72, "asymmetry": 0.89, "isotope": "87Sr", "quadrupole_coupling_size_MHz": 27.5, "highest_NQR_line_MHz": 4.27}, "Fe": {"Vzz_1e21_V_per_m2": 5.35, "asymmetry": 0.29}, "Ru": {"Vzz_1e21_V_per_m2": 8.83, "asymmetry": 0.66, "isotope": "101Ru", "quadrupole_coupling_size_MHz": 98.2, "highest_NQR_line_MHz": 27.5}, "O1": {"Vzz_1e21_V_per_m2": 6.78, "asymmetry": 0.08, "Vzz_axis": "towards a neighbouring Fe", "isotope": "17O", "quadrupole_coupling_size_MHz": 4.19, "highest_NQR_line_MHz": 1.26}, "O2": {"Vzz_1e21_V_per_m2": -4.95, "asymmetry": 0.24, "Vzz_axis": "along b", "isotope": "17O", "quadrupole_coupling_size_MHz": 3.06, "highest_NQR_line_MHz": 0.908}, "O3": {"Vzz_1e21_V_per_m2": 5.85, "asymmetry": 0.55, "Vzz_axis": "at 17° to its shortest bond (to Fe)", "isotope": "17O", "quadrupole_coupling_size_MHz": 3.62, "highest_NQR_line_MHz": 1.03}, "O4": {"Vzz_1e21_V_per_m2": -4.84, "asymmetry": 0.86, "Vzz_axis": "along b", "isotope": "17O", "quadrupole_coupling_size_MHz": 3.0, "highest_NQR_line_MHz": 0.811}, "O5": {"Vzz_1e21_V_per_m2": 5.74, "asymmetry": 0.26, "Vzz_axis": "along b (towards a neighbouring Ru)", "isotope": "17O", "quadrupole_coupling_size_MHz": 3.55, "highest_NQR_line_MHz": 1.05}, "O6": {"Vzz_1e21_V_per_m2": 2.8, "asymmetry": 0.59, "Vzz_axis": "at 24° to its shortest bond (to Fe)", "isotope": "17O", "quadrupole_coupling_size_MHz": 1.73, "highest_NQR_line_MHz": 0.491}}}, "ground_state": {"method": "r²SCAN+U", "program": "dft", "energy_above_hull_meV_per_atom": 73, "magnetic_order": "antiferromagnetic"}, "notes_on_the_results": {"notes": ["By Löwdin's projections, O1's p orbital along the axis of Vzz holds 1.59 electrons, and the two across it 1.74 each on average; O3's p orbital along the axis of Vzz holds 1.63 electrons, and the two across it 1.73 each on average; O5's p orbital along the axis of Vzz holds 1.57 electrons, and the two across it 1.71 each on average. These counts move charge from anions to cations, so they compare only between sites with like neighbours, and to about 0.03 electron. In our tests an imbalance of under 0.2 electron followed the gradient poorly.", "Where the asymmetry is near 1, Vzz's sign and axis say little.", "The remaining notes are on the crystal's structure and ground state.", "Against the structure on which the magnetic orders were first compared, the lowest one's relaxation strains the crystal by up to 2.1% and shifts atoms by up to 0.06 Å.", "The crystal has moments on Ru, which has no U, and in our tests on such compounds the gap in r²SCAN+U was typically a third of HSE06's.", "The ground state leaves out spin–orbit coupling, which is strong on Ru, and can change or remove the moments, and with them the order and any gap."]}, "run_times": {"this_property": ["r²SCAN+U single point with electric field gradients (25 atoms, 105 k-points, spin-polarised): 63 s on 16 vCPUs (AMD EPYC).", "r²SCAN+U single point (25 atoms, 105 k-points, spin-polarised): 73 s on 16 vCPUs (AMD EPYC).", "Together these used 36 vCPU-minutes."]}}